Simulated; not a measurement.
{"material": "amorphous Al₀.₇Hf₀.₃O₁N₀.₄₃ on 4H-SiC", "family": "amorphous insulators on GaN and silicon carbide", "design": {"channel": "4H-SiC", "host": "Al", "guest": "Hf", "share": 0.3, "nitrogen": 0.3}, "what": "one cell of amorphous Al₀.₇Hf₀.₃O₁N₀.₄₃", "formula": "Al35Hf15N21O51", "method": "Quenched from the melt with the learned potential PET-MAD, which also gave the vibrations, and relaxed with its cell in r²SCAN (our DFT code). The gap with vibrations is from one snapshot, so its difference from the gap at rest is noisy. A gap is at Γ. It passes over one filled level for every 20 anions, and up to as many empty ones that are spread over fewer than ten atoms. Our DFT code is version 0.2.0, and VASP is version 6.6.1, in our patched build r10. PET-MAD gives forces in two ways, as the gradient of its energy and by a quicker direct prediction, which needn't agree with it. This cell was quenched with the gradient, and the glasses in the method's own check against measurements with the direct forces. The optical permittivity is from r²SCAN in VASP.", "check_against_measurements": {"summary": "Barriers for holes were compared with 18 photoemission values from three groups, mostly of simple oxides on GaN. A change of insulator within one group's values was 0.63 eV off, against 1.03 eV for predicting no change, but among the metal oxides alone it was hardly better than predicting no change. Barriers for electrons failed the same check (1.6 eV off, no better than no change), and oxynitrides, the interface's own dipole and the other properties are unchecked.", "properties": {"barrier for holes": {"bar": "missed, with an error in a change of 0.63 eV, where 0.5 was allowed and predicting no change gives 1.03", "least_change_taken_as_resolved": "0.65 eV"}}, "failed": {"barrier for electrons": "an error in a change of 1.63 eV, against a bar of 0.50 and 1.60 for predicting no change"}}, "known_limit": "Against 12 measured cases on GaN and SiC, ten of this method's conduction edges were within about 0.8 eV, as often high as low. MgO's was about 3 eV too low, and that of an oxide of Al and Ti 1.5 eV too high. So a change in the barrier for electrons between insulators was no better than predicting none.", "caveats": ["By our own rule, a cell is partly crystallised if its cations' strongest Bragg peak is over half a perfect crystal's. Glassy ones have 0.15 to 0.4 of it, and some lie between.", "The hybrid's gaps of these glasses can miss those of real films by about 2 eV either way. Silica's is 9.9 eV against a measured 8.9 (Afanas'ev and Stesmans, 2000), and MgO's barriers on GaN are 2.3 eV for holes and 0.1 for electrons, against a measured 1.2 and 2.8 (Supardan and colleagues, 2019)."], "quench_ps": 13.8, "partly_crystallised": false, "density_g_cm3": 5.415, "optical_permittivity_zz": 3.817, "gap_ev": {"r2scan": 3.769, "hse06": 4.613, "dielectric_dependent_pbe0": 5.451, "dielectric_dependent_pbe0_with_vibrations": 5.255}, "cations": {"Al": {"anions_around": 4.171, "median_bond_angstrom": 1.827}, "Hf": {"anions_around": 6.4, "median_bond_angstrom": 2.163}}, "largest_force_left_ev_angstrom": 0.015, "structure_from_learned_potential": {"lattice_angstrom": [[11.313, 0.0, 0.0], [0.0, 11.313, 0.0], [0.0, 0.0, 11.313]], "sites_fractional": [["O", 0.5477, 0.4657, 0.4271], ["Hf", 0.0714, 0.1624, 0.2576], ["O", 0.4756, 0.5351, 0.0176], ["Hf", 0.3006, 0.8655, 0.9037], ["Hf", 0.8905, 0.8144, 0.7288], ["Al", 0.6553, 0.767, 0.5999], ["Al", 0.7612, 0.6039, 0.8078], ["O", 0.7456, 0.726, 0.3311], ["N", 0.4149, 0.7339, 0.8481], ["O", 0.056, 0.5746, 0.9647], ["Al", 0.1767, 0.9411, 0.3516], ["Al", 0.4132, 0.8098, 0.3067], ["Hf", 0.0069, 0.0614, 0.5625], ["Al", 0.6351, 0.6114, 0.0191], ["O", 0.7412, 0.4476, 0.744], ["O", 0.8509, 0.051, 0.4797], ["Al", 0.3772, 0.2842, 0.8701], ["O", 0.9534, 0.2361, 0.6287], ["Al", 0.2617, 0.9017, 0.5871], ["O", 0.5796, 0.3273, 0.6392], ["O", 0.8793, 0.4356, 0.5788], ["Al", 0.1378, 0.1334, 0.9553], ["Al", 0.5149, 0.9321, 0.5223], ["Hf", 0.7631, 0.1394, 0.1746], ["Al", 0.2045, 0.3462, 0.116], ["Al", 0.2085, 0.2566, 0.5163], ["Al", 0.4045, 0.4158, 0.388], ["Hf", 0.7905, 0.4181, 0.208], ["O", 0.609, 0.5734, 0.8604], ["O", 0.2478, 0.1881, 0.8605], ["O", 0.001, 0.3983, 0.7768], ["O", 0.8776, 0.3909, 0.0293], ["Al", 0.6406, 0.3202, 0.7872], ["O", 0.0134, 0.1832, 0.8621], ["O", 0.1776, 0.5797, 0.7295], ["N", 0.4438, 0.982, 0.9548], ["O", 0.6641, 0.6243, 0.5389], ["Al", 0.0842, 0.272, 0.7239], ["O", 0.7748, 0.2343, 0.7909], ["N", 0.0713, 0.1999, 0.4375], ["N", 0.9463, 0.6398, 0.7289], ["O", 0.3601, 0.4319, 0.8274], ["Al", 0.4074, 0.727, 0.6816], ["Al", 0.7931, 0.7959, 0.0208], ["Al", 0.8672, 0.3444, 0.7171], ["Al", 0.4524, 0.5675, 0.8529], ["N", 0.8869, 0.8863, 0.9189], ["Hf", 0.8459, 0.0627, 0.8452], ["O", 0.2965, 0.7488, 0.5769], ["O", 0.8292, 0.8635, 0.1651], ["N", 0.0287, 0.981, 0.2746], ["O", 0.1693, 0.1481, 0.6426], ["O", 0.0417, 0.4524, 0.4135], ["O", 0.6665, 0.0123, 0.8386], ["Al", 0.2501, 0.6732, 0.4495], ["O", 0.9689, 0.7512, 0.3334], ["Al", 0.0413, 0.8697, 0.9615], ["Al", 0.4817, 0.2163, 0.5774], ["Hf", 0.3635, 0.5719, 0.1488], ["O", 0.4542, 0.9289, 0.2301], ["N", 0.9337, 0.9944, 0.7114], ["O", 0.2565, 0.7956, 0.3385], ["N", 0.8009, 0.6329, 0.9692], ["O", 0.5712, 0.0937, 0.5289], ["O", 0.4204, 0.571, 0.6795], ["Al", 0.1694, 0.4549, 0.3182], ["O", 0.6185, 0.0823, 0.0746], ["O", 0.8569, 0.1378, 0.0222], ["N", 0.54, 0.2612, 0.9091], ["N", 0.8928, 0.254, 0.2596], ["O", 0.2406, 0.0677, 0.293], ["O", 0.9142, 0.5606, 0.1815], ["Al", 0.4771, 0.0204, 0.1174], ["O", 0.6339, 0.7782, 0.004], ["N", 0.2819, 0.9401, 0.7426], ["N", 0.1829, 0.508, 0.1588], ["Al", 0.5647, 0.0951, 0.9237], ["Al", 0.869, 0.6252, 0.3167], ["O", 0.126, 0.7817, 0.8666], ["O", 0.4062, 0.1905, 0.7117], ["Al", 0.0765, 0.6408, 0.8252], ["O", 0.6606, 0.5458, 0.1663], ["O", 0.6735, 0.8906, 0.4965], ["N", 0.2952, 0.5344, 0.3883], ["O", 0.4359, 0.1671, 0.1861], ["Hf", 0.6011, 0.6255, 0.3509], ["Al", 0.9544, 0.2606, 0.9992], ["Al", 0.7108, 0.12, 0.4628], ["O", 0.5046, 0.7695, 0.4255], ["Hf", 0.4996, 0.3099, 0.1001], ["Al", 0.0256, 0.7875, 0.4807], ["Al", 0.2867, 0.0964, 0.736], ["Al", 0.2909, 0.4798, 0.6959], ["N", 0.5213, 0.8392, 0.6589], ["N", 0.0948, 0.2322, 0.0745], ["N", 0.3726, 0.2614, 0.4562], ["Hf", 0.6928, 0.4454, 0.5379], ["Al", 0.9162, 0.5418, 0.0238], ["O", 0.0512, 0.7767, 0.0932], ["N", 0.7238, 0.7598, 0.7492], ["Al", 0.9789, 0.8501, 0.206], ["N", 0.1189, 0.9181, 0.5056], ["N", 0.2153, 0.3013, 0.2729], ["O", 0.71, 0.0459, 0.3168], ["O", 0.3664, 0.9706, 0.4945], ["O", 0.3336, 0.3223, 0.0273], ["Al", 0.3319, 0.1905, 0.3067], ["Hf", 0.0443, 0.5171, 0.6105], ["O", 0.6677, 0.2901, 0.1702], ["O", 0.2802, 0.7051, 0.0586], ["O", 0.1484, 0.982, 0.9783], ["Hf", 0.9257, 0.313, 0.4393], ["O", 0.1004, 0.6562, 0.5039], ["O", 0.7438, 0.2712, 0.4761], ["Al", 0.1386, 0.6444, 0.0784], ["Hf", 0.5736, 0.8445, 0.8417], ["Hf", 0.8019, 0.8942, 0.3788], ["O", 0.4693, 0.6795, 0.2339], ["O", 0.8849, 0.8146, 0.5365], ["O", 0.4383, 0.4144, 0.2285], ["N", 0.7879, 0.4906, 0.3716], ["N", 0.1835, 0.3773, 0.6243]]}, "structure_after_r2scan": {"lattice_angstrom": [[11.428, -0.093, 0.04], [-0.093, 11.075, -0.053], [0.04, -0.053, 11.467]], "sites_fractional": [["O", 0.5397, 0.4703, 0.4387], ["Hf", 0.0803, 0.1615, 0.2563], ["O", 0.4686, 0.5464, 0.0174], ["Hf", 0.2984, 0.8674, 0.9076], ["Hf", 0.8915, 0.8145, 0.7327], ["Al", 0.6536, 0.7729, 0.6154], ["Al", 0.7559, 0.602, 0.8054], ["O", 0.728, 0.7313, 0.3204], ["N", 0.4116, 0.735, 0.8525], ["O", 0.0522, 0.5694, 0.9662], ["Al", 0.176, 0.9407, 0.351], ["Al", 0.4132, 0.8176, 0.3055], ["Hf", 0.0066, 0.0578, 0.5632], ["Al", 0.6345, 0.5972, 0.0059], ["O", 0.7451, 0.4511, 0.7346], ["O", 0.8522, 0.0573, 0.4803], ["Al", 0.3824, 0.286, 0.8816], ["O", 0.9552, 0.2366, 0.6255], ["Al", 0.2565, 0.904, 0.5908], ["O", 0.5827, 0.3264, 0.6368], ["O", 0.8807, 0.4383, 0.5694], ["Al", 0.1428, 0.1342, 0.9539], ["Al", 0.5104, 0.9345, 0.5313], ["Hf", 0.7679, 0.1132, 0.1721], ["Al", 0.2158, 0.3456, 0.116], ["Al", 0.2124, 0.2525, 0.5161], ["Al", 0.4018, 0.4182, 0.3874], ["Hf", 0.7938, 0.3979, 0.2055], ["O", 0.6038, 0.5597, 0.8539], ["O", 0.2583, 0.1836, 0.8661], ["O", 0.0006, 0.4036, 0.768], ["O", 0.8828, 0.3847, 0.0328], ["Al", 0.642, 0.3239, 0.7835], ["O", 0.021, 0.1888, 0.8621], ["O", 0.1769, 0.5808, 0.7295], ["N", 0.4479, 0.9846, 0.9538], ["O", 0.6611, 0.6326, 0.5437], ["Al", 0.0827, 0.2733, 0.7207], ["O", 0.7768, 0.2376, 0.7872], ["N", 0.0765, 0.1955, 0.4372], ["N", 0.9515, 0.6421, 0.7245], ["O", 0.3543, 0.4312, 0.83], ["Al", 0.3999, 0.7324, 0.6884], ["Al", 0.7904, 0.7956, 0.0144], ["Al", 0.868, 0.3472, 0.7093], ["Al", 0.4478, 0.5675, 0.8524], ["N", 0.8895, 0.8853, 0.9154], ["Hf", 0.8471, 0.0672, 0.8457], ["O", 0.2969, 0.7502, 0.5773], ["O", 0.8277, 0.8757, 0.1547], ["N", 0.0341, 0.9782, 0.2751], ["O", 0.1681, 0.1461, 0.6466], ["O", 0.0425, 0.4467, 0.4066], ["O", 0.6698, 0.0147, 0.8403], ["Al", 0.2492, 0.6772, 0.4499], ["O", 0.9498, 0.7533, 0.3342], ["Al", 0.0402, 0.8671, 0.9646], ["Al", 0.4793, 0.2154, 0.5748], ["Hf", 0.3622, 0.5812, 0.1523], ["O", 0.4531, 0.9336, 0.2243], ["N", 0.9345, 0.9972, 0.7126], ["O", 0.2597, 0.7987, 0.3397], ["N", 0.7985, 0.6292, 0.9628], ["O", 0.5723, 0.0944, 0.527], ["O", 0.4158, 0.5732, 0.6828], ["Al", 0.171, 0.4554, 0.3153], ["O", 0.628, 0.0681, 0.0704], ["O", 0.8646, 0.1324, 0.0213], ["N", 0.546, 0.2662, 0.9093], ["N", 0.8984, 0.2448, 0.2592], ["O", 0.2467, 0.0655, 0.2929], ["O", 0.898, 0.5635, 0.1772], ["Al", 0.4799, 0.0292, 0.1163], ["O", 0.6326, 0.7705, 0.0016], ["N", 0.2743, 0.9357, 0.7473], ["N", 0.1851, 0.5105, 0.1581], ["Al", 0.5706, 0.0995, 0.9255], ["Al", 0.8473, 0.6271, 0.3075], ["O", 0.1276, 0.7744, 0.8772], ["O", 0.4073, 0.1912, 0.7083], ["Al", 0.0737, 0.6342, 0.8265], ["O", 0.656, 0.4753, 0.1075], ["O", 0.6755, 0.8906, 0.5094], ["N", 0.295, 0.5386, 0.3854], ["O", 0.446, 0.1759, 0.1825], ["Hf", 0.5871, 0.6387, 0.3784], ["Al", 0.9627, 0.2575, 0.0035], ["Al", 0.7103, 0.1197, 0.4616], ["O", 0.4957, 0.7911, 0.432], ["Hf", 0.5223, 0.3369, 0.1022], ["Al", 0.021, 0.7854, 0.4764], ["Al", 0.2886, 0.0965, 0.7362], ["Al", 0.2884, 0.4783, 0.6989], ["N", 0.5195, 0.8429, 0.668], ["N", 0.1021, 0.2325, 0.0748], ["N", 0.3733, 0.2616, 0.4543], ["Hf", 0.6933, 0.4429, 0.5326], ["Al", 0.9109, 0.5403, 0.0237], ["O", 0.0434, 0.7732, 0.0954], ["N", 0.7237, 0.7607, 0.7559], ["Al", 0.9711, 0.8509, 0.2054], ["N", 0.119, 0.9159, 0.5035], ["N", 0.2229, 0.3013, 0.2707], ["O", 0.7104, 0.0368, 0.3226], ["O", 0.3651, 0.985, 0.5155], ["O", 0.3474, 0.3277, 0.0335], ["Al", 0.3408, 0.1909, 0.3007], ["Hf", 0.0461, 0.5179, 0.6071], ["O", 0.6717, 0.2635, 0.1828], ["O", 0.2779, 0.7153, 0.065], ["O", 0.148, 0.9812, 0.9826], ["Hf", 0.9319, 0.3045, 0.4378], ["O", 0.0994, 0.6566, 0.4974], ["O", 0.7452, 0.2727, 0.4728], ["Al", 0.1382, 0.6451, 0.0752], ["Hf", 0.5684, 0.8481, 0.8491], ["Hf", 0.7985, 0.8907, 0.3912], ["O", 0.4741, 0.682, 0.2441], ["O", 0.8868, 0.8186, 0.5392], ["O", 0.4427, 0.4255, 0.2321], ["N", 0.7662, 0.4943, 0.3604], ["N", 0.1833, 0.3777, 0.621]]}, "run_times": ["r²SCAN and HSE06 on the channel's crystal in our DFT code (8 atoms): 8 s on 16 vCPUs (Intel Xeon).", "melt and quench of the insulator on the channel with PET-MAD, 10 runs (293 atoms): 1,330 to 4,044 s each on 16 vCPUs (AMD EPYC).", "r²SCAN relaxation of the stack in our DFT code, 10 runs (389 atoms): 214 to 770 s each on 16 vCPUs (AMD EPYC, Intel Xeon).", "melt, quench and vibrations of the glass with PET-MAD, on its energy's gradient, 6 runs (122 atoms): 3,407 to 4,444 s each on 4 vCPUs (AMD EPYC).", "r²SCAN relaxation of the glass in our DFT code, 6 runs (122 atoms): 259 to 600 s each on 16 vCPUs (AMD EPYC, Intel Xeon).", "levels of the glass in our DFT code, once with HSE06 and twice with dielectric-dependent PBE0, 6 runs (122 atoms): 296 to 599 s each on 16 vCPUs (AMD EPYC, Intel Xeon)."]}